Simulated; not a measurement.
{"formula": "CsPrP4O12", "space_group": "P2_1", "property": "band gap", "method": {"name": "HSE06, without phonons or spin–orbit coupling", "program": "our DFT code"}, "notes": ["Real 4f levels can lie within the gap, and absorb light below it.", "Coordinates of k are in the reciprocal axes of the conventional cell.", "The remaining notes are on the crystal's structure and ground state.", "A real form can lie above another if it is made at high pressure or temperature. DFT can also misrank two forms, as r²SCAN puts rutile above anatase, and hcp Co above bcc.", "Pr is calculated as trivalent, with its 4f electrons held in the core, so their moment and levels are left out. Its PAW file is pslibrary's, regenerated with an added f projector that was set by agreement with VASP.", "Pr's filled 4f level can really lie above the anions' bands, and narrow the gap greatly. Pr₂O₃'s measured optical gap is 3.9 eV (quoted by Boust et al., arXiv:2110.00400), while in our test HSE06 gave 5.3 with Pr's 4f shell frozen."], "structure": {"cell": {"a": 7.201, "b": 9.274, "c": 8.862, "beta": 99.48}, "sites": [["Cs", "2a", 0.1706, 0.0057, 0.1759], ["Pr", "2a", 0.2986, 0.8412, 0.6974], ["P", "2a", 0.1459, 0.4676, 0.5436], ["P", "2a", 0.1939, 0.4141, 0.2277], ["P", "2a", 0.4163, 0.6147, 0.0708], ["P", "2a", 0.4398, 0.2331, 0.6265], ["O", "2a", 0.0069, 0.87, 0.8159], ["O", "2a", 0.0391, 0.8936, 0.4906], ["O", "2a", 0.1584, 0.6037, 0.6323], ["O", "2a", 0.2259, 0.4984, 0.3882], ["O", "2a", 0.2269, 0.5414, 0.113], ["O", "2a", 0.2912, 0.3583, 0.6395], ["O", "2a", 0.3451, 0.3038, 0.2331], ["O", "2a", 0.3468, 0.0909, 0.5941], ["O", "2a", 0.358, 0.6864, 0.9221], ["O", "2a", 0.4227, 0.7865, 0.4682], ["O", "2a", 0.4253, 0.0094, 0.9096], ["O", "2a", 0.4549, 0.7389, 0.1979]], "relaxed_in": "r²SCAN", "starting_structure": "a measured one from the Crystallography Open Database"}, "values": {"band_gap_eV": 7.15, "gap_type": "indirect, but nearly direct", "valence_top_at": "zone-boundary point k = (0.5, 0, 0)", "conduction_bottom_at": "Γ", "least_direct_gap_eV": 7.18, "least_direct_gap_at": "Γ"}, "ground_state": {"method": "r²SCAN", "program": "our DFT code", "energy_above_hull_meV_per_atom": 6, "band_gap_eV": 6.07, "magnetic_order_without_4f_moments": "none"}, "notes_on_the_results": {"notes": ["The remaining notes are on the crystal's structure and ground state.", "The crystal lies 6 meV per atom above another structure of this formula, a measured one (COD 2213298) in space group P2_1/c."], "on_the_method": {"known_error": "In our tests on 19 crystals other than halides to which it gave over 6 eV, HSE06 missed the measured gap, mostly an edge of absorption, by 0.65 eV on average, and was usually too narrow."}}, "run_times": {"this_property": ["Our DFT code, HSE06 single point with band energies (36 atoms, 12 k-points, bands at 6 k-points): 7.0 min on 16 vCPUs (AMD EPYC)."]}}